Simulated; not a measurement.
{"series": "MoOI* → MoO* + I*, on the clean faces of conductors", "what_changes": "the face", "about": "These values are gathered from the members' own records, and the series may have further members that aren't given here. A pair of members is compared in the methods that have both. The methods disagree on it if two put it in opposite orders, each by more than any stated margin, and it's otherwise too close to tell if one is within that margin. Signs are counted likewise. A percentage is null where the mean size is within the margin. Agreement between methods doesn't show that they're right.", "quantities": [{"quantity": "the reaction's energy, in eV", "methods_and_checks": ["Plane-wave PAW DFT. rev-vdW-DF2 made the structures and vibrations, from starts that learned potentials proposed, and r²SCAN+rVV10, optB88-vdW and RPBE are single points on those structures. optB88-vdW is close kin to rev-vdW-DF2, so their agreement shows little, and RPBE has no dispersion, so it binds large fragments too weakly. A star marks what is adsorbed. Each fragment is alone in its cell on a clean face, where a film that grows is crowded and rough. Energies are electronic, with no zero-point energy unless they say so. Against 9 binding energies of H, O and small molecules on Ru, Rh and Ir, derived from measurements, the mean absolute error was 0.33 eV (29% of the mean size) in rev-vdW-DF2, 0.49 (43%) in r²SCAN+rVV10, 0.33 (29%) in optB88-vdW and 0.29 (25%) in RPBE. In rev-vdW-DF2, all of them were too strong. RPBE's error is mostly that of NH₃ and two alkanes, which it binds too weakly or not at all. In rev-vdW-DF2, 7 differences between them of over 0.2 eV (0.61 on average) were 25% off, and 100% had the right sign. So rev-vdW-DF2 missed our pass mark (0.2 eV and 25%, with differences under 50% off and 85% right in sign). Trends between faces are barely tested. No measured case had a halogen, a precursor or a large ligand, or was on Mo or a compound. In all 26 whole reactions that were checked against tabulated enthalpies (of metal halides, carbonyls and RuO₄), all four methods put the way from the gaseous precursor to the film too far uphill, by a mean 1.6 to 1.9 eV a molecule (47% to 57% of the mean size). Their spread doesn't show this error, and how it's shared among the steps is unknown."], "members": [{"member": "Mo(110)", "rev-vdW-DF2": 0.24, "r²SCAN+rVV10": 0.25, "optB88-vdW": 0.23, "RPBE": 0.22}, {"member": "Mo(111)", "rev-vdW-DF2": -0.05, "r²SCAN+rVV10": -0.07, "optB88-vdW": -0.09, "RPBE": -0.11}, {"member": "Mo(321)", "rev-vdW-DF2": -0.04, "r²SCAN+rVV10": -0.05, "optB88-vdW": -0.04, "RPBE": -0.08}, {"member": "Mo₃Si(110)", "rev-vdW-DF2": 0.58, "r²SCAN+rVV10": 0.69, "optB88-vdW": 0.56, "RPBE": 0.41}, {"member": "Mo₅Si₃(110)", "rev-vdW-DF2": 0.33, "r²SCAN+rVV10": 0.41, "optB88-vdW": 0.3, "RPBE": -0.04}, {"member": "hexagonal MoSi₂(10-11)", "note": "I* moves an atom of the slab by 0.85 Å, so it doesn't simply lie on the face as that was cut.", "rev-vdW-DF2": 0.31, "r²SCAN+rVV10": 0.27, "optB88-vdW": 0.31, "RPBE": 0.37}, {"member": "tetragonal MoSi₂(110)", "rev-vdW-DF2": 1.16, "r²SCAN+rVV10": 1.31, "optB88-vdW": 1.14, "RPBE": 1.14}, {"member": "tetragonal MoSi₂(112)", "rev-vdW-DF2": 0.27, "r²SCAN+rVV10": 0.3, "optB88-vdW": 0.28, "RPBE": 0.14}]}, {"quantity": "the barrier, as the rise from the reactants to the highest of them, the top and the products, in eV"}]}